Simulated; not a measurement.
{"formula": "NiAlIO6", "space_group": "P4_2nm", "property": "band gap", "method": {"name": "HSE06, without phonons or spin–orbit coupling, but for the values that name the coupling", "program": "dft", "known_error": "In our tests on 44 magnetic insulators of 3d metals, HSE06 missed the measured gap, mostly an edge of absorption, by 0.7 eV on average, and was usually too wide."}, "notes": ["Whether the gap is direct is judged in the zone of the magnetic cell, which is twice as large as the crystal's primitive cell and folds its bands.", "Excitations within a partly filled d shell can absorb light far below this gap.", "That is with the moments along c, and is only an estimate, since a magnet's band edges may be other states in the two methods.", "The remaining notes are on the crystal's structure and ground state.", "r²SCAN can choose the wrong magnetic order, or give one to a crystal that really has none."], "structure": {"cell": {"a": 4.525, "c": 8.83}, "sites": [["Ni", "2a", 0, 0, 0], ["Al", "2a", 0, 0, 0.328], ["I", "2a", 0, 0, 0.6648], ["O", "4c", 0.1864, 0.1864, 0.4986], ["O", "4c", 0.1996, 0.1996, 0.8215], ["O", "4c", 0.2039, 0.2039, 0.1725]], "relaxed_in": "r²SCAN", "starting_structure": "a calculated one from the Alexandria database"}, "values": {"band_gap_eV": 3.05, "gap_type": "indirect, but nearly direct", "least_direct_gap_eV": 3.07, "band_gap_with_spin_orbit_eV": 3.05}, "ground_state": {"method": "r²SCAN", "program": "dft", "energy_above_hull_meV_per_atom": 0, "band_gap_eV": 1.38, "band_gap_with_spin_orbit_eV": 1.38, "magnetic_order": "antiferromagnetic"}, "notes_on_the_results": {"notes": ["Spin–orbit coupling doesn't change the gap in r²SCAN on this structure, and so is taken not to change HSE06's."]}, "run_times": {"this_property": ["HSE06 single point with band energies (36 atoms, 45 k-points, bands at 7 k-points, spin-polarised): 2.1 min on 32 vCPUs (Intel Xeon)."]}}